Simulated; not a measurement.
{"formula": "GeN2", "space_group": "Pa-3", "property": "Seebeck coefficient against doping and temperature", "of": {"carriers": "electrons"}, "method": {"name": "Boltzmann equation at a constant relaxation time, on HSE06's bands with spin–orbit coupling, as our own script fitted them to its levels and r²SCAN's", "program": "The DFT code and BoltzTraP2 26.3.1"}, "notes": ["BoltzTraP2 interpolated the bands from 293 k-points that symmetry leaves distinct, and misses further points near the edges by about 2 meV.", "Each mass is that of one parabolic band with as many electrons and the same conductivity or Seebeck coefficient.", "While one sign of carrier conducts, the coefficient depends on how the relaxation time changes with energy, and not on its length. The second set of values has scattering in proportion to the density of states, which in doped crystals missed measurements by more, nearly always falling short, and sometimes had the wrong sign.", "Doping only moves the Fermi level in the static crystal's bands, which is crude at 10²¹ per cm³. Phonon drag and polarons are left out, and whether the crystal can be so doped or so heated isn't calculated.", "The remaining notes are on the crystal's structure and ground state.", "The gap in r²SCAN is typically 20 to 30% too narrow, by our tests."], "caution": "Some of these results are doubtful; see the notes after them.", "values": {"net_doping_per_cm3": [1e+18, 1e+19, 1e+20, 1e+21], "seebeck_coefficient_microvolt_per_K": {"300 K": [-589, -392, -202, -64], "600 K": [-682, -484, -289, -120], "900 K": [-739, -541, -344, -163]}, "seebeck_coefficient_with_scattering_by_density_of_states_microvolt_per_K": {"300 K": [-535, -339, -156, -32], "600 K": [-625, -427, -233, -67], "900 K": [-676, -478, -281, -102]}, "conductivity_over_relaxation_time_1e18_per_ohm_m_s": {"300 K": [0.053, 0.53, 5.2, 47], "600 K": [0.049, 0.49, 4.8, 44], "900 K": [0.044, 0.44, 4.4, 40]}, "fermi_level_above_the_conduction_band_bottom_eV": {"300 K": [-0.11, -0.05, 0.02, 0.16], "600 K": [-0.28, -0.16, -0.04, 0.14], "900 K": [-0.48, -0.3, -0.11, 0.11]}, "conductivity_mass_in_electron_masses": {"300 K": [0.53, 0.53, 0.54, 0.6], "600 K": [0.58, 0.58, 0.58, 0.65], "900 K": [0.64, 0.64, 0.65, 0.71]}, "seebeck_mass_in_electron_masses": {"300 K": [2.1, 2.1, 2.1, 2.2], "600 K": [2.2, 2.2, 2.2, 2.2], "900 K": [2.2, 2.2, 2.2, 2.3]}, "highest_power_factor_over_relaxation_time_1e10_W_per_m_K2_s": {"300 K": 24, "600 K": 63, "900 K": 110}, "doping_at_that_power_factor_per_cm3": {"300 K": 3e+20, "600 K": 7e+20, "900 K": 1e+21}, "seebeck_coefficient_at_that_power_factor_microvolt_per_K": {"300 K": -137, "600 K": -141, "900 K": -163}, "gap_of_these_bands_eV": 3.85}, "structure": {"cell": {"a": 4.678}, "sites": [["Ge", "4a", 0, 0, 0], ["N", "8c", 0.4103, 0.4103, 0.4103]], "relaxed_in": "r²SCAN", "starting_structure": "a calculated one from the Open Quantum Materials Database"}, "ground_state": {"method": "r²SCAN", "program": "dft", "energy_above_hull_meV_per_atom": 325, "magnetic_order": "none"}, "notes_on_the_results": {"notes": ["The bands are r²SCAN's, corrected by a fit to HSE06's own levels at 52 k-points. Near the edges the fit misses a point that is left out of it by about 1 meV, on average.", "The bands have a gap of 3.85 eV, against a gap of 2.97 eV in r²SCAN with spin–orbit coupling.", "Within 0.3 eV of their bottom, the conduction bands have minima at a point near k = (0.24, 0.24, 0.24) (8 valleys). Here k is in the reciprocal axes of the conventional cell. Valleys with a barrier of under 15 meV between them count as one.", "The highest power factor is sought among the dopings of 10¹⁷ to 10²¹ per cm³ that give the coefficient the carriers' own sign, and leave the Fermi level within 0.5 eV of the gap. At 900 K it is still rising at one of those limits."], "on_the_method": {"known_error": "In our only tests with gaps over 1 eV in r²SCAN, on three oxides and TiCoSb, whose gaps reach 2.2 eV, it fell short of all 14 measured coefficients, typically by a third."}}, "run_times": {"this_property": ["r²SCAN+SOC single point with band energies, 3 runs (12 atoms, 5×5×5 k-mesh): from 7 s (bands at 35 k-points) to 15 s (bands at 142 k-points) on 16 vCPUs (AMD EPYC), summing to 37 s.", "r²SCAN+SOC single point with band energies, 3 runs (12 atoms, 5×5×5 k-mesh): from 12 s (bands at 6 k-points) to 14 s (bands at 11 k-points) on 4 vCPUs (AMD EPYC), summing to 39 s.", "Gaussian-process model of a hybrid's correction to the bands, 3 runs: 1 to 2 s each on 4 vCPUs, summing to 4 s.", "HSE06+SOC single point with band energies, 2 runs (12 atoms, 32 k-points, light settings): 58 s (bands at 20 k-points) and 66 s (bands at 26 k-points) on 16 vCPUs (AMD EPYC).", "BoltzTraP2, band interpolation and Boltzmann transport (12 atoms, 9 bands, 293 irreducible k-points): 16 s on 4 vCPUs (Intel Xeon).", "BoltzTraP2, band interpolation and search for valleys (12 atoms, 9 bands, 293 irreducible k-points): 13 s on 4 vCPUs (Intel Xeon).", "Together these used 48 vCPU-minutes."]}}